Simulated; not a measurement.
{"material": "amorphous Nd₀.₆Sc₀.₄O₁.₂₉N₀.₁₄ on monolayer WSe₂", "family": "amorphous insulators on monolayer channels", "design": {"channel": "WSe2", "host": "Nd", "guest": "Sc", "share": 0.4, "nitrogen": 0.1}, "what": "one cell of amorphous Nd₀.₆Sc₀.₄O₁.₂₉N₀.₁₄", "formula": "Nd24Sc16N6O51", "method": "Quenched from the melt with the learned potential PET-MAD, which also gave the vibrations, and relaxed with its cell in r²SCAN (our DFT code). The gap with vibrations is from one snapshot, so its difference from the gap at rest is noisy. A gap is at Γ. It passes over one filled level for every 20 anions, and up to as many empty ones that are spread over fewer than ten atoms. The optical permittivity is from r²SCAN in VASP.", "check_against_measurements": {"summary": "This method failed its check, against 20 barriers for holes by photoemission on MoS₂ and WS₂ of one or more layers. A change of insulator was 1.31 eV off (root mean square), where 0.5 was allowed and predicting no change gives 1.28. The values were 1.0 eV off, and the worst, one each of TiO₂ and ZnO, 2.5 eV. Three changes of channel on silica were 0.95 eV off, against 0.57. Six conduction edges by internal photoemission were from 0.4 eV too low to 1.4 eV too high. These figures are from before hydrogen was tethered to the anions in the melt. The channel's gap, which the barrier for electrons subtracts, is unchecked, as are the density, the permittivity and the bonds.", "properties": {}}, "known_limit": "Where our DFT code holds a lanthanide's 4f shell in the core, it uses pslibrary's PAW files with an added f projector. That projector was set by agreement with VASP, so a repeat in VASP isn't wholly independent.", "caveats": ["The learned potential treated Nd as La. DFT has Nd with its 4f shell in the core, so the edges leave out any 4f levels.", "By our own rule, a cell is partly crystallised if its cations' strongest Bragg peak is over half a perfect crystal's. Glassy ones have 0.15 to 0.4 of it, and some lie between.", "The hybrid's gaps of these glasses can miss those of real films by about 2 eV either way. Silica's is 9.9 eV against a measured 8.9 (Afanas'ev and Stesmans, 2000)."], "quench_ps": 13.8, "partly_crystallised": false, "density_g_cm3": 5.596, "optical_permittivity_zz": 4.471, "gap_ev": {"r2scan": 3.029, "hse06": 3.803, "dielectric_dependent_pbe0": 4.332, "dielectric_dependent_pbe0_with_vibrations": 4.195}, "cations": {"Nd": {"anions_around": 6.5, "median_bond_angstrom": 2.447}, "Sc": {"anions_around": 5.25, "median_bond_angstrom": 2.079}}, "largest_force_left_ev_angstrom": 0.029, "structure_from_learned_potential": {"lattice_angstrom": [[11.657, 0.0, 0.0], [0.0, 11.657, 0.0], [0.0, 0.0, 11.657]], "sites_fractional": [["O", 0.1362, 0.4601, 0.9606], ["Nd", 0.4951, 0.2622, 0.0159], ["O", 0.3293, 0.8002, 0.7201], ["Sc", 0.9425, 0.9032, 0.8239], ["Nd", 0.5337, 0.4815, 0.5978], ["O", 0.6766, 0.3308, 0.9307], ["O", 0.6729, 0.8328, 0.0575], ["Sc", 0.341, 0.019, 0.015], ["O", 0.437, 0.1052, 0.1428], ["O", 0.9134, 0.54, 0.9277], ["O", 0.0307, 0.0406, 0.7225], ["O", 0.807, 0.7942, 0.8631], ["N", 0.4713, 0.3911, 0.8055], ["O", 0.1004, 0.5473, 0.7333], ["Nd", 0.6114, 0.0122, 0.1453], ["Nd", 0.0193, 0.2588, 0.4328], ["O", 0.6196, 0.0871, 0.9508], ["O", 0.5167, 0.2564, 0.5448], ["Nd", 0.9963, 0.4602, 0.1112], ["Sc", 0.681, 0.917, 0.8968], ["N", 0.6134, 0.8909, 0.7406], ["O", 0.7359, 0.7432, 0.4441], ["Nd", 0.783, 0.9242, 0.3959], ["Nd", 0.2436, 0.0199, 0.7259], ["Nd", 0.8044, 0.5499, 0.4023], ["O", 0.6987, 0.1282, 0.3136], ["O", 0.8138, 0.1526, 0.0937], ["Sc", 0.5489, 0.4822, 0.2284], ["O", 0.6856, 0.5389, 0.7624], ["O", 0.8568, 0.5721, 0.5912], ["O", 0.2254, 0.6887, 0.9563], ["O", 0.1415, 0.8792, 0.1804], ["Sc", 0.7535, 0.256, 0.2183], ["Nd", 0.0494, 0.722, 0.2691], ["O", 0.9151, 0.3087, 0.6077], ["Sc", 0.4677, 0.8536, 0.6357], ["Nd", 0.5087, 0.1868, 0.7412], ["O", 0.1659, 0.6888, 0.4295], ["O", 0.0587, 0.7757, 0.8006], ["Nd", 0.5378, 0.7271, 0.3872], ["Sc", 0.3552, 0.7762, 0.8906], ["O", 0.7232, 0.1831, 0.699], ["N", 0.1944, 0.3423, 0.4015], ["O", 0.5404, 0.6949, 0.5919], ["O", 0.3862, 0.4205, 0.2331], ["Sc", 0.5329, 0.7159, 0.0697], ["Sc", 0.9925, 0.9606, 0.5602], ["O", 0.0559, 0.2732, 0.1181], ["N", 0.3404, 0.4668, 0.5724], ["O", 0.3643, 0.1297, 0.887], ["Sc", 0.1238, 0.8359, 0.0111], ["Nd", 0.0094, 0.068, 0.1421], ["Sc", 0.0712, 0.6182, 0.8903], ["O", 0.6677, 0.029, 0.5203], ["N", 0.312, 0.1267, 0.4049], ["Sc", 0.9124, 0.1694, 0.7114], ["O", 0.4572, 0.6463, 0.2067], ["Nd", 0.4908, 0.054, 0.4291], ["Nd", 0.8159, 0.6837, 0.0349], ["O", 0.4249, 0.03, 0.6409], ["Nd", 0.3007, 0.5278, 0.0689], ["O", 0.159, 0.9147, 0.5688], ["Nd", 0.1527, 0.2484, 0.9469], ["Nd", 0.2747, 0.4239, 0.7508], ["O", 0.4442, 0.8675, 0.0173], ["Nd", 0.8837, 0.4536, 0.7461], ["Nd", 0.7254, 0.2297, 0.5013], ["Sc", 0.7703, 0.1882, 0.9263], ["Nd", 0.2757, 0.5208, 0.3794], ["Nd", 0.2098, 0.9498, 0.3774], ["Nd", 0.733, 0.7173, 0.6684], ["O", 0.1962, 0.0999, 0.0723], ["O", 0.0824, 0.107, 0.3185], ["O", 0.6092, 0.3263, 0.1757], ["O", 0.2557, 0.2367, 0.6781], ["Nd", 0.2636, 0.2345, 0.2355], ["O", 0.9957, 0.9456, 0.9816], ["O", 0.4583, 0.6363, 0.9359], ["Sc", 0.73, 0.0012, 0.6735], ["O", 0.3086, 0.3268, 0.0334], ["N", 0.6063, 0.5169, 0.391], ["O", 0.6387, 0.5703, 0.0666], ["O", 0.412, 0.8707, 0.4635], ["Nd", 0.1631, 0.7113, 0.6284], ["O", 0.602, 0.9015, 0.3046], ["O", 0.1514, 0.5471, 0.2042], ["O", 0.8592, 0.8842, 0.6357], ["O", 0.2453, 0.9187, 0.9097], ["Sc", 0.3156, 0.272, 0.5164], ["O", 0.983, 0.8862, 0.3965], ["O", 0.9285, 0.2559, 0.8566], ["Sc", 0.5932, 0.4888, 0.8924], ["O", 0.8952, 0.0983, 0.527], ["O", 0.888, 0.6027, 0.2252], ["O", 0.8496, 0.3367, 0.3392], ["O", 0.8123, 0.0299, 0.8324], ["O", 0.0186, 0.7024, 0.0517]]}, "structure_after_r2scan": {"lattice_angstrom": [[11.724, 0.026, -0.365], [0.026, 11.294, 0.174], [-0.365, 0.174, 11.401]], "sites_fractional": [["O", 0.1238, 0.456, 0.9996], ["Nd", 0.4932, 0.2629, 0.0068], ["O", 0.3372, 0.8083, 0.7291], ["Sc", 0.9523, 0.9111, 0.8158], ["Nd", 0.5273, 0.4865, 0.6191], ["O", 0.7169, 0.3291, 0.9936], ["O", 0.6671, 0.8357, 0.0214], ["Sc", 0.3502, 0.0168, 0.0323], ["O", 0.4742, 0.0921, 0.1455], ["O", 0.907, 0.5456, 0.9323], ["O", 0.0356, 0.0615, 0.7136], ["O", 0.8163, 0.803, 0.8432], ["N", 0.505, 0.3735, 0.817], ["O", 0.1081, 0.5312, 0.7601], ["Nd", 0.6533, 0.0043, 0.123], ["Nd", 0.9925, 0.2464, 0.4107], ["O", 0.6336, 0.0967, 0.9259], ["O", 0.4891, 0.2712, 0.5429], ["Nd", 0.9788, 0.46, 0.1327], ["Sc", 0.6924, 0.9279, 0.8681], ["N", 0.6135, 0.9177, 0.7116], ["O", 0.7419, 0.7383, 0.4376], ["Nd", 0.788, 0.933, 0.3819], ["Nd", 0.2425, 0.0195, 0.7421], ["Nd", 0.8163, 0.5433, 0.4142], ["O", 0.7122, 0.1337, 0.2912], ["O", 0.8226, 0.1317, 0.0867], ["Sc", 0.5274, 0.4543, 0.2815], ["O", 0.7089, 0.5268, 0.7416], ["O", 0.8951, 0.6069, 0.591], ["O", 0.218, 0.6889, 0.9831], ["O", 0.1441, 0.8787, 0.199], ["Sc", 0.7475, 0.2702, 0.1814], ["Nd", 0.0316, 0.7247, 0.2694], ["O", 0.8973, 0.3361, 0.574], ["Sc", 0.4631, 0.8628, 0.6246], ["Nd", 0.5159, 0.1656, 0.733], ["O", 0.1486, 0.6988, 0.4417], ["O", 0.0651, 0.777, 0.8092], ["Nd", 0.5515, 0.7256, 0.386], ["Sc", 0.345, 0.7707, 0.9056], ["O", 0.7173, 0.2028, 0.6805], ["N", 0.1761, 0.3108, 0.4306], ["O", 0.5498, 0.7005, 0.5903], ["O", 0.359, 0.426, 0.2851], ["Sc", 0.5418, 0.701, 0.0633], ["Sc", 0.0016, 0.9845, 0.5569], ["O", 0.0491, 0.2592, 0.1607], ["N", 0.3257, 0.5284, 0.6124], ["O", 0.3862, 0.1165, 0.8937], ["Sc", 0.1272, 0.8406, 0.023], ["Nd", 0.0004, 0.0404, 0.1622], ["Sc", 0.068, 0.6157, 0.9108], ["O", 0.6424, 0.0532, 0.4942], ["N", 0.3103, 0.1069, 0.3763], ["Sc", 0.9045, 0.1895, 0.6947], ["O", 0.4943, 0.6212, 0.2151], ["Nd", 0.4961, 0.0478, 0.3564], ["Nd", 0.8233, 0.7084, 0.0358], ["O", 0.3926, 0.0403, 0.6223], ["Nd", 0.2928, 0.5299, 0.0978], ["O", 0.1559, 0.9102, 0.5787], ["Nd", 0.1298, 0.2554, 0.9697], ["Nd", 0.2909, 0.4153, 0.769], ["O", 0.4391, 0.8536, 0.0326], ["Nd", 0.9103, 0.4697, 0.7353], ["Nd", 0.6973, 0.2566, 0.4809], ["Sc", 0.7875, 0.1872, 0.9222], ["Nd", 0.2365, 0.5036, 0.4187], ["Nd", 0.2264, 0.9242, 0.3946], ["Nd", 0.7442, 0.7228, 0.6549], ["O", 0.205, 0.1045, 0.0871], ["O", 0.0269, 0.0326, 0.3817], ["O", 0.586, 0.3291, 0.1874], ["O", 0.2645, 0.2305, 0.6942], ["Nd", 0.2512, 0.2477, 0.2411], ["O", 0.9995, 0.9563, 0.979], ["O", 0.4275, 0.6176, 0.9614], ["Sc", 0.7367, 0.0188, 0.6367], ["O", 0.3154, 0.3353, 0.0366], ["N", 0.6283, 0.4763, 0.4318], ["O", 0.6647, 0.589, 0.0185], ["O", 0.4198, 0.868, 0.4393], ["Nd", 0.1725, 0.6995, 0.6451], ["O", 0.6103, 0.8932, 0.2866], ["O", 0.1327, 0.545, 0.2331], ["O", 0.8644, 0.8915, 0.6034], ["O", 0.243, 0.9215, 0.923], ["Sc", 0.3179, 0.2136, 0.5253], ["O", 0.8756, 0.885, 0.2178], ["O", 0.9367, 0.2693, 0.8491], ["Sc", 0.6501, 0.4698, 0.8946], ["O", 0.872, 0.1124, 0.5288], ["O", 0.8761, 0.6043, 0.2299], ["O", 0.8541, 0.356, 0.2951], ["O", 0.8231, 0.0436, 0.8059], ["O", 0.0207, 0.7051, 0.064]]}, "run_times": ["r²SCAN and HSE06 on the channel in our DFT code, 2 runs (3 to 12 atoms): 24 to 45 s each on 16 vCPUs (AMD EPYC, Intel Xeon).", "melt, quench and vibrations of the glass with PET-MAD, 6 runs (97 atoms): 1,267 to 1,972 s each on 4 vCPUs (AMD EPYC, Intel Xeon).", "r²SCAN relaxation of the glass in our DFT code, 6 runs (97 atoms): 132 to 431 s each on 16 vCPUs (AMD EPYC, Intel Xeon).", "levels of the glass in our DFT code, once with HSE06 and twice with dielectric-dependent PBE0, 6 runs (97 atoms): 214 to 606 s each on 16 vCPUs (AMD EPYC, Intel Xeon).", "melt and quench of the film with PET-MAD, 16 runs (133 atoms): 885 to 2,456 s each on 4 vCPUs (AMD EPYC, Intel Xeon).", "relaxation of the sheet on the film with PET-MAD and D3, 16 runs (169 atoms): 259 to 741 s each on 4 vCPUs (AMD EPYC, Intel Xeon).", "r²SCAN+rVV10 relaxation of the stack in our DFT code, 15 runs (169 atoms): 97 to 375 s each on 16 vCPUs (AMD EPYC, Intel Xeon).", "r²SCAN+rVV10 relaxation of the stack in our DFT code, with no result as it stopped with an error, 2 runs: 35 to 36 s each on 16 vCPUs (AMD EPYC)."]}